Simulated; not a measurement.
{"formula": "BaZr(AsO4)2", "space_group": "P-3", "property": "relaxed structure and formation energy", "method": {"name": "r²SCAN", "program": "dft", "known_error": "On oxides and halides in our tests, it missed measured formation enthalpies by 0.07 eV per atom and volumes by 1% on average. Its competing phases and elements may have used any of our builds. Put on one zero, their energies agreed within 0.13 meV per atom in nine of ten, but about one magnetic run in fifty ended in another state."}, "notes": ["A learned potential took the relaxation's first steps, and DFT finished it. No distortion of lower symmetry was looked for, except any that an order of spins or orbitals brings, so the crystal may be unstable against one.", "The hull is built from a list of measured and predicted phases of these elements, in the same method. Most of those were relaxed by a learned potential and then loosely by DFT, which in a few left the potential's cell as it was.", "In our tests the cohesive energies of 22 transition metals missed by 0.4 eV per atom on average, and a compound carries its elements' errors in proportion.", "A label such as O1 counts that element's sites, in the structure's order.", "The formation energy is relative to bcc Ba, ω-Zr (lower in r²SCAN than its usual form), black As (not its usual form) and O₂ molecules.", "The gap in r²SCAN is typically 20 to 30% too narrow, by our tests."], "structure": {"cell": {"a": 5.313, "c": 7.695}, "sites": [["Ba", "1a", 0, 0, 0], ["Zr", "1b", 0, 0, 0.5], ["As", "2d", "1/3", "2/3", 0.2557], ["O", "2d", "1/3", "2/3", 0.0407], ["O", "6g", 0.0805, 0.3361, 0.3307]], "relaxed_in": "r²SCAN", "before_relaxation": {"source": "a calculated one from the Alexandria database", "space_group": "P-3", "cell": {"a": 5.435, "c": 7.808}, "sites": [["Ba", "1a", 0, 0, 0], ["Zr", "1b", 0, 0, 0.5], ["As", "2d", "1/3", "2/3", 0.2562], ["O", "2d", "1/3", "2/3", 0.0404], ["O", "6g", 0.0885, 0.3339, 0.3305]]}}, "values": {"formation_energy_eV_per_atom": -2.379, "energy_above_hull_meV_per_atom": 14, "cohesive_energy_eV_per_atom": 5.39, "band_gap_eV": 4.84, "gap_is_direct": false, "least_direct_gap_eV": 4.98, "density_g_per_cm3": 4.47, "volume_Å3_per_atom": 15.68, "magnetic_order": "none", "dimensions_of_bonding": 3, "is_polar": false, "nearest_neighbours_Å": {"As–O": 1.65, "Zr–O": 2.08, "Ba–O": 3.01}, "neighbours": {"Ba": "12 O (6 at 3.01 and 6 at 3.08 Å) [distorted BaO₁₂ cuboctahedron]", "Zr": "6 O at 2.08 Å [ZrO₆ octahedron, angles 85 to 95°]", "As": "4 O (1 at 1.65 and 3 at 1.69 Å) [AsO₄ tetrahedron]", "O1": "1 As at 1.65 Å and 3 Ba at 3.08 Å", "O2": "1 As at 1.69 Å, 1 Zr at 2.08 Å (As–O–Zr 145°) and 1 Ba at 3.01 Å"}, "shortest_distances_of_other_pairs_Å": {"Ba–Zr": 3.85}, "lowest_mixture_of_other_formulas": [{"formula": "BaZr4(AsO4)6", "space_group": "R-3", "share_of_atoms": 0.729, "formation_energy_eV_per_atom": -2.335, "structure_is_by_analogy": true}, {"formula": "Ba3(AsO4)2", "space_group": "R-3m", "share_of_atoms": 0.271, "formation_energy_eV_per_atom": -2.524, "structure_is_from": "the Materials Project"}], "energy_above_that_mixture_meV_per_atom": 7}, "notes_on_the_results": {"notes": ["Through its 12 O, Ba shares faces with 2 Zr, and edges with 6 Ba and 6 As. Through its 6 O, Zr shares faces with 2 Ba, and corners with 6 As. Through its 4 O, As shares edges with 3 Ba, and corners with 3 Zr.", "The crystal lies 14 meV per atom above another structure of this formula, one from the Materials Project in space group C2/m. That structure has a formation energy of −2.393 eV per atom and 16.1 Å³ per atom, and is listed with 12 atoms in its primitive cell. On its own mesh of k-points, that structure's gap is 4.5 eV in r²SCAN.", "No moments survive from a start with parallel spins.", "The band gap is indirect, from a point near k = (0.33, 0.33, 0.08) to M. The least direct gap lies at Γ. Here k is in the reciprocal axes of the conventional cell."]}, "run_times": {"relaxation_and_ground_state": ["The learned potential PET-MAD, first guess at the structure, which DFT may not use (12 atoms): 19 s on 4 vCPUs (AMD EPYC).", "r²SCAN single point, 2 runs (12 atoms): 9 s (48 k-points, spin-polarised) and 11 s (192 k-points) on 4 vCPUs (AMD EPYC).", "r²SCAN relaxation (12 atoms, 48 k-points, 6 steps): 13 s on 4 vCPUs (AMD EPYC).", "r²SCAN single point with band energies, 3 runs (12 atoms, 48 k-points): from 9 s (bands at 19 k-points) to 17 s (bands at 73 k-points) on 4 vCPUs (AMD EPYC), summing to 41 s.", "Together these used 6.2 vCPU-minutes."]}}